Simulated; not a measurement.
{"subject": "GaP with C on 1.56% of the P sites (3.9×10²⁰ cm⁻³)", "series": ["Dopants on 1.56% of the P sites of GaP (3.9×10²⁰ cm⁻³)", "C on P in GaP"], "host": {"name": "GaP", "space_group": "F-43m", "conventional_vectors_ang": {"a": [5.452, 0.0, 0.0], "b": [0.0, 5.452, 0.0], "c": [0.0, 0.0, 5.452]}, "about": "Its lattice was relaxed beforehand in our DFT code, with r²SCAN.", "conduction_edge_at": "0.86 of the way from Γ to X", "valence_edge_at": "Γ"}, "cell": {"about": "One neutral dopant in a periodic cell with the undoped lattice, so the dopants form an ordered array, all of them substitutional, with no pairs, clusters or compensating defects. It doesn't show whether so much can be dissolved, or how much of it would be active in a real sample. In particular, one neutral dopant can't form a negative DX centre by taking another's electron.", "formula": "Ga64P63C", "nearest_dopants_apart_ang": 15.4, "vectors_ang": [[0.0, 10.904, 10.904], [10.904, 0.0, 10.904], [10.904, 10.904, 0.0]]}, "structure": {"method": "r²SCAN in VASP 6.6.1 (our patched build), on a k-mesh of 3×3×3, through Γ, with our own optimiser. PBEsol first relaxed 6 starts with no symmetry in a cell of 64 atoms: the dopant on its site, with its neighbours moved out or in, with a bond broken in either of two ways, and shaken. r²SCAN then relaxed the lowest few there, each with the symmetry that it nearly had, and the best once more with no symmetry and a bond stretched. The lowest, and up to three others that might be lower at this concentration, were then relaxed in this cell. A form with less symmetry is taken only if it's lower by about 0.03 eV. In r²SCAN, a dopant whose valence differs from the replaced atom's began with a moment, and unless one is given lost it, or was lower without it. A hybrid's own relaxation, which wasn't run, might trap a carrier that this leaves free.", "site": "P site, beside 4 Ga", "point_group": "-43m", "keeps_the_site's_symmetry": true, "dopant's_move_ang": 0.0, "bonds_ang": ["Ga 2.038", "Ga 2.038", "Ga 2.038", "Ga 2.038"], "the_replaced_atom's_bonds_ang": ["Ga 2.361", "Ga 2.361", "Ga 2.361", "Ga 2.361"], "atoms_near_the_dopant_ang": ["C 0.000 0.000 0.000", "Ga 1.177 1.177 -1.177", "Ga -1.177 -1.177 -1.177", "Ga 1.177 -1.177 1.177", "Ga -1.177 1.177 1.177", "P 2.679 2.679 -0.012", "P -2.679 -2.679 -0.012", "P 2.679 -0.012 2.679", "P 0.012 -2.679 2.679", "P -2.679 -0.012 -2.679", "P 0.012 2.679 -2.679", "P -0.012 2.679 2.679", "P -2.679 0.012 2.679", "P -2.679 2.679 0.012", "P -0.012 -2.679 -2.679", "P 2.679 0.012 -2.679", "P 2.679 -2.679 0.012"]}, "lattice_strain": {"method": "r²SCAN in VASP 6.6.1 (our patched build): the doped cell's stress, less the undoped cell's and corrected for the plane waves' cutoff and the forces left on its atoms, over the host's stiffness. This is the strain that would free the cell, to first order, averaged over the dopant's orientations. It includes the free carriers' own effect. The bands below are at the undoped lattice, and the gap's further change is the undoped host's under this strain, in r²SCAN.", "known_error": "Against measured lattices, for 17 dopants in Si, Ge, diamond, GaAs, GaSb and two oxides, the median error in the strain over the dopants' density was 0.25 Å³, or 9%, with every sign right, which passed our check. In those oxides, Nb's in SrTiO₃ was 1% too large, and Sn's in In₂O₃ 37% too small. It has no layered host.", "mean_linear_strain_percent": -0.251, "linear_strain_over_the_dopants'_density_ang3": -6.51, "gap's_further_change_eV": -0.013}, "bands": {"method": "Each method is a self-consistent run in VASP 6.6.1 (our patched build) on the structure above, with a Gaussian smearing of 0.08 eV and no spin–orbit coupling. Our own script unfolds its orbitals by projecting them on the host's Bloch states. A doped cell's band edge is where most of the weight of the host's edge state has gone, so the dopant's own states may lie in the gap beyond it. Where the dopant splits degenerate states, an edge or valley is the mean of those that fold onto one k-point of the cell. Changes are from the same cell with no dopant, and an edge's own shift is against the mean potential at the cores of the host's atoms beyond the dopant's neighbours. A share on an atom is that of the weight within all the atoms' spheres. Carriers count as free where over half of their orbital (or 35%, if that gives a whole number of them) lies on the host's few states nearest the edge, or nearly all on its nearest dozen, and the edge itself holds some. Two filled orbitals that share one such state evenly count as one. The plane waves reach 430 eV, with the PAW files C_GW, Ga_d_GW and P_GW. The undoped host's Fermi surface for that many carriers comes from fine k-meshes of its primitive cell, in the same method, at 0 K, and gives the rigid bands' values. The unfolded band's shift and slope at 4 pairs of k-points then give the values with the dopant, and those with the same carriers in a uniform background in its place. Those points lie away from the array's Bragg planes, on HSE06's surface for the nearest of 0.5, 1, 2 or 3 carriers in the cell. An ordered array also slows an orbital just by mixing in the host's states that it folds nearby, as a random alloy wouldn't. So the slope is divided by that which the same mixture of up to 14 of the nearest would have in the rigid bands. The Fermi level and the edges keep the array's repulsion between those states, except among nearly level ones, whose mean is taken. The optical mass is ne²/ε₀ωp², with ωp unscreened, so a measured plasma edge lies lower by about √ε∞. It has no enhancement by phonons. None of these functionals has the carriers' dynamical screening, which narrows a real doped crystal's gap, and only the hybrid has part of their exchange. The array folds host states near the valence edge onto each other, and the dopant's self-consistent potential mixes them. The scattering potential is the root-mean-square matrix element between those that first become nearly level, about 0.20 eV from the edge and 0.50 Å⁻¹ apart, times the cell's volume. Where a second band is nearly level at the same wavevector, the mean includes the element with it too, which may be zero by symmetry. In the Born approximation the rate of scattering between them goes as its square. It isn't a mobility, and says nothing of scattering between other states. It's left out where the dopant mixes them strongly with further levels.", "known_error": "The masses missed our check against measured plasma energies: for 10 pairs of host and dopant, HSE06's median error was 32%, and the meta-GGAs' 19 to 34%. In HSE06, Mo in In₂O₃ got no mass, and counts as a miss. P in Ge was within 1%, Sn in In₂O₃ about 10% too light, C in GaAs 45% too heavy, and Nb in SrTiO₃ 65% too light. Two labs' masses for Al in ZnO themselves differ by a factor of 1.8. The rise of the absorption edge, or of the Fermi level over the valence edge, missed our check: for 10 donors in oxides and GaN, HSE06's was always above the measured one, by a median of 0.24 eV, or 82%, and the meta-GGAs' by 0.23 to 0.29 eV. It had the right order in 39 of the 41 pairs of one lab's samples that differ by over 0.05 eV. The gap's narrowing by carriers missed our check: for Si in β-Ga₂O₃ and Zn in GaAs, HSE06 gave only about 12% of that inferred from measurements, and the meta-GGAs about 5%. In our tests on F in ZnO and Al in Si, a cutoff of 620 eV with finer grids moved the meta-GGAs' change of gap, Fermi level and mass by at most 1%. For Al in 54 atoms of Si, a finer k-mesh moved HSE06's by 3%, 1% and under 1%. The array's shape matters. For 147 dopants in two shapes of cell, scaled to one concentration, r²SCAN's change of gap differed by a median of 0.012 eV (28% of it), and for one in ten by over 0.04 eV, or more than its own size. Between two shapes of cell, for 120 donors and acceptors in r²SCAN, the dopant's effect on the Fermi level differed by a median of 0.006 eV (2% of its depth), and for one in ten by over 0.04 eV (9%). Its effect on the mass differed by under 4% of the mass for nine in ten.", "r²SCAN, a meta-GGA": {"k_mesh": "3×3×3, through Γ", "spin": "It was run without spin.", "outcome": "Each dopant gives 1 free hole to the host's valence band, or 3.9×10²⁰ cm⁻³.", "undoped_gap_eV": 1.851, "gap_change_eV": 0.0, "conduction_edge": {"shift_eV": 0.026, "weight_kept_percent": 99, "on_the_dopant_percent": 0.2}, "valence_edge": {"shift_eV": 0.026, "weight_kept_percent": 99, "on_the_dopant_percent": 1.3}, "next_valleys": [{"band": "conduction", "at": "L", "from_the_edge_when_undoped_eV": 0.184, "change_eV": -0.026}, {"band": "conduction", "at": "Γ", "from_the_edge_when_undoped_eV": 0.486, "change_eV": -0.041}], "free_holes": {"with_the_dopant": {"fermi_level_below_the_valence_edge_eV": 0.134, "fermi_level_below_the_conduction_edge_eV": 1.984, "optical_mass_in_electron_masses": 0.439, "unscreened_plasma_energy_eV": 1.1}, "undoped_in_a_uniform_background": {"gap_change_eV": 0.012, "fermi_level_below_the_valence_edge_eV": 0.137, "optical_mass_in_electron_masses": 0.433, "unscreened_plasma_energy_eV": 1.11}, "undoped_with_rigid_bands": {"fermi_level_below_the_valence_edge_eV": 0.137, "optical_mass_in_electron_masses": 0.432, "unscreened_plasma_energy_eV": 1.11, "states_at_the_fermi_level_per_eV_cm3": 4.3e+21}, "rigid_bands'_change_with_spin_orbit_coupling": {"fermi_level's_depth_eV": 0.026, "optical_mass_percent": 8}}, "band_at_the_fermi_surface": {"slope_over_the_undoped_band's": 0.98, "at_each_pair_of_k_points": [0.98, 0.98, 0.98, 0.99], "with_only_the_seven_nearest_put_down_to_the_array": 0.98, "with_the_array's_own_slowing": 0.98, "weight_kept_percent": 99, "on_the_dopant_percent": 1.3, "mostly_in_its_shell": "p", "on_the_replaced_atom_when_undoped_percent": 1.1}, "scattering_potential_for_holes_eV_ang3": 14.0}, "TASK, a meta-GGA made for band gaps": {"k_mesh": "3×3×3, through Γ", "spin": "It was run without spin.", "outcome": "Each dopant gives 1 free hole to the host's valence band, or 3.9×10²⁰ cm⁻³.", "undoped_gap_eV": 2.368, "gap_change_eV": -0.003, "conduction_edge": {"shift_eV": 0.028, "weight_kept_percent": 99, "on_the_dopant_percent": 0.2}, "valence_edge": {"shift_eV": 0.031, "weight_kept_percent": 99, "on_the_dopant_percent": 1.4}, "next_valleys": [{"band": "conduction", "at": "L", "from_the_edge_when_undoped_eV": 0.232, "change_eV": -0.031}, {"band": "conduction", "at": "Γ", "from_the_edge_when_undoped_eV": 0.797, "change_eV": -0.073}], "free_holes": {"with_the_dopant": {"fermi_level_below_the_valence_edge_eV": 0.142, "fermi_level_below_the_conduction_edge_eV": 2.507, "optical_mass_in_electron_masses": 0.422, "unscreened_plasma_energy_eV": 1.12}, "undoped_in_a_uniform_background": {"gap_change_eV": 0.012, "fermi_level_below_the_valence_edge_eV": 0.145, "optical_mass_in_electron_masses": 0.416, "unscreened_plasma_energy_eV": 1.13}, "undoped_with_rigid_bands": {"fermi_level_below_the_valence_edge_eV": 0.145, "optical_mass_in_electron_masses": 0.415, "unscreened_plasma_energy_eV": 1.13, "states_at_the_fermi_level_per_eV_cm3": 4e+21}}, "band_at_the_fermi_surface": {"slope_over_the_undoped_band's": 0.98, "at_each_pair_of_k_points": [0.98, 0.98, 0.98, 0.99], "with_only_the_seven_nearest_put_down_to_the_array": 0.98, "with_the_array's_own_slowing": 0.98, "weight_kept_percent": 99, "on_the_dopant_percent": 1.4, "mostly_in_its_shell": "p", "on_the_replaced_atom_when_undoped_percent": 1.2}, "scattering_potential_for_holes_eV_ang3": 15.0}, "LAK, a meta-GGA made for gaps and bonding": {"k_mesh": "3×3×3, through Γ", "spin": "It was run without spin.", "outcome": "Each dopant gives 1 free hole to the host's valence band, or 3.9×10²⁰ cm⁻³.", "undoped_gap_eV": 2.251, "gap_change_eV": -0.003, "conduction_edge": {"shift_eV": 0.027, "weight_kept_percent": 99, "on_the_dopant_percent": 0.2}, "valence_edge": {"shift_eV": 0.03, "weight_kept_percent": 99, "on_the_dopant_percent": 1.5}, "next_valleys": [{"band": "conduction", "at": "L", "from_the_edge_when_undoped_eV": 0.229, "change_eV": -0.028}, {"band": "conduction", "at": "Γ", "from_the_edge_when_undoped_eV": 0.66, "change_eV": -0.055}], "free_holes": {"with_the_dopant": {"fermi_level_below_the_valence_edge_eV": 0.128, "fermi_level_below_the_conduction_edge_eV": 2.376, "optical_mass_in_electron_masses": 0.473, "unscreened_plasma_energy_eV": 1.06}, "undoped_in_a_uniform_background": {"gap_change_eV": 0.011, "fermi_level_below_the_valence_edge_eV": 0.131, "optical_mass_in_electron_masses": 0.465, "unscreened_plasma_energy_eV": 1.07}, "undoped_with_rigid_bands": {"fermi_level_below_the_valence_edge_eV": 0.132, "optical_mass_in_electron_masses": 0.464, "unscreened_plasma_energy_eV": 1.07, "states_at_the_fermi_level_per_eV_cm3": 4.5e+21}}, "band_at_the_fermi_surface": {"slope_over_the_undoped_band's": 0.98, "at_each_pair_of_k_points": [0.98, 0.98, 0.98, 0.98], "with_only_the_seven_nearest_put_down_to_the_array": 0.98, "with_the_array's_own_slowing": 0.98, "weight_kept_percent": 99, "on_the_dopant_percent": 1.5, "mostly_in_its_shell": "p", "on_the_replaced_atom_when_undoped_percent": 1.1}, "scattering_potential_for_holes_eV_ang3": 16.0}, "no_result": {"HSE06": "It wasn't run in this cell."}, "agreement": "The methods agree on the number of free carriers. At the undoped lattice the gap changes by no more than 0.01 eV in r²SCAN, TASK and LAK. Against the rigid bands', the optical mass changes by no more than 8% in r²SCAN, TASK and LAK."}, "run_times": ["PBEsol relaxation of a doped cell in VASP, 6 runs (64 atoms): 222 to 481 s each on 8 vCPUs (Intel Xeon).", "r²SCAN relaxation of a doped cell in VASP, 3 runs (64 to 128 atoms): 940 to 7,109 s each on 32 vCPUs (AMD EPYC, Intel Xeon).", "r²SCAN bands of the doped cell in VASP (128 atoms): 2,165 s on 32 vCPUs (AMD EPYC).", "r²SCAN bands of the undoped cell in VASP (128 atoms): 4,149 s on 32 vCPUs (AMD EPYC).", "r²SCAN bands of the undoped cell with carriers in a uniform background in VASP (128 atoms): 3,104 s on 32 vCPUs (AMD EPYC).", "TASK bands of the doped cell in VASP (128 atoms): 5,783 s on 32 vCPUs (Intel Xeon).", "TASK bands of the undoped cell in VASP (128 atoms): 7,103 s on 32 vCPUs (AMD EPYC).", "TASK bands of the undoped cell with carriers in a uniform background in VASP (128 atoms): 4,589 s on 32 vCPUs (AMD EPYC).", "LAK bands of the doped cell in VASP (128 atoms): 3,404 s on 32 vCPUs (Intel Xeon).", "LAK bands of the undoped cell in VASP (128 atoms): 3,531 s on 32 vCPUs (Intel Xeon).", "LAK bands of the undoped cell with carriers in a uniform background in VASP (128 atoms): 3,713 s on 32 vCPUs (AMD EPYC).", "r²SCAN stress of the doped cell in VASP (128 atoms): 7,902 s on 32 vCPUs (Intel Xeon).", "r²SCAN stress of the undoped cell in VASP (128 atoms): 3,200 s on 32 vCPUs (Intel Xeon)."]}